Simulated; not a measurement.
{"formula": "KNa3(SeO3)2", "space_group": "P-3", "property": "electric field gradients and quadrupole couplings", "method": {"name": "r²SCAN", "program": "dft", "known_error": "In our tests on 74 crystals, 83 quadrupole couplings of various elements lay typically 10% from the measured ones, and within 25% four times in five, though small ones can be far off."}, "notes": ["The gradients are for atoms at rest. Vzz is the tensor's principal value of largest size. A coupling is the size of eQVzz/h, for the isotope's tabulated quadrupole moment Q (Stone, IAEA, INDC(NDS)-0833, 2021). A site's number counts its element's sites in the structure's order.", "The remaining notes are on the crystal's structure and ground state.", "The gap in r²SCAN is typically 20 to 30% too narrow, by our tests."], "structure": {"cell": {"a": 5.666, "c": 6.77}, "sites": [["K", "1a", 0, 0, 0], ["Na", "1b", 0, 0, 0.5], ["Na", "2d", "1/3", "2/3", 0.3851], ["Se", "2d", "1/3", "2/3", 0.8172], ["O", "6g", 0.0851, 0.3796, 0.7084]], "relaxed_in": "r²SCAN", "starting_structure": "a calculated one, made by putting other elements into a structure from the Materials Project or the Crystallography Open Database and relaxing it with the learned potential PET-OMat"}, "values": {"sites": {"K": {"Vzz_1e21_V_per_m2": -3.15, "asymmetry": 0.0, "isotope": "39K", "quadrupole_coupling_size_MHz": 4.6, "highest_NQR_line_MHz": 2.3}, "Na1": {"Vzz_1e21_V_per_m2": 0.016, "asymmetry": 0.0, "Vzz_axis": "along c", "isotope": "23Na", "quadrupole_coupling_size_MHz": 0.041, "highest_NQR_line_MHz": 0.021}, "Na2": {"Vzz_1e21_V_per_m2": 0.98, "asymmetry": 0.0, "Vzz_axis": "along c", "isotope": "23Na", "quadrupole_coupling_size_MHz": 2.46, "highest_NQR_line_MHz": 1.23}, "Se": {"Vzz_1e21_V_per_m2": -33.7, "asymmetry": 0.0}, "O": {"Vzz_1e21_V_per_m2": 13.7, "asymmetry": 0.05, "isotope": "17O", "quadrupole_coupling_size_MHz": 8.48, "highest_NQR_line_MHz": 2.54}}}, "ground_state": {"method": "r²SCAN", "program": "dft", "energy_above_hull_meV_per_atom": 21, "magnetic_order": "none"}, "run_times": {"this_property": ["r²SCAN single point with electric field gradients (12 atoms, 294 k-points): 16 s on 4 vCPUs (Intel Xeon)."]}}